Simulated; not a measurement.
{"formula": "Ba3TeS2", "space_group": "P-3m1", "property": "surface energy and band edges", "of": {"face": "(1 0 -1 2)", "termination": "Ba3TeS2, with Ba3TeS2 at 3.30 Å beneath it as cut"}, "method": {"name": "r²SCAN+rVV10 on a slab, with HSE06 for the band edges that are marked so", "program": "dft", "known_error": "In our tests on ten faces, ionisation energies were on average 0.4 eV off in HSE06 and 0.8 in r²SCAN, and up to 1.1 and 1.7 too low (MgO), and seven faces' affinities 0.3 and 0.4 eV off on average, and up to 0.9 and 1.2; the surface energy is untested."}, "notes": ["The band edges are the crystal's own, and leave out the face's states in the gap.", "The cut breaks 6.1 Ba–S (3.23 Å) and 3.1 Ba–Te (3.44 Å) bonds per nm², for the two new faces together.", "The slab is bare and stoichiometric. A learned potential (PET-OMat) chose its cut and starting positions, from which r²SCAN+rVV10 relaxed it, with its middle held. A reconstruction may have been missed.", "The remaining notes are on the crystal's structure and ground state.", "The gap in r²SCAN+rVV10 is typically 20 to 30% too narrow, by our tests.", "With spin–orbit coupling a gap in r²SCAN+rVV10 is usually too narrow, so it needn't be nearer the real one than the gap without."], "structure": {"cell": {"a": 4.654, "c": 11.467}, "sites": [["Ba", "1a", 0, 0, 0], ["Ba", "2d", "1/3", "2/3", 0.3124], ["Te", "1b", 0, 0, 0.5], ["S", "2d", "1/3", "2/3", 0.8436]], "relaxed_in": "r²SCAN+rVV10", "starting_structure": "a calculated one from the Open Quantum Materials Database", "slab": {"atoms": 42, "thickness_A": 23.1, "surface_cell": {"a": 4.65, "b": 14.02, "gamma": 90.0}}}, "values": {"surface_energy_J_per_m2": 0.42, "ionisation_energy_eV": 4.18, "electron_affinity_eV": 2.37, "ionisation_energy_hse06_eV": 4.4, "electron_affinity_hse06_eV": 2.12, "gap_at_face_eV": 1.71, "filled_surface_states_above_valence_top_eV": 0.1, "tensile_surface_stress_averaged_over_directions_N_per_m": 0.6, "outer_atoms_move_out_from_slab_middle_A": {"Ba": {"least": -0.14, "greatest": -0.01}, "S": -0.13, "Te": 0.17}}, "ground_state": {"method": "r²SCAN+rVV10", "program": "dft", "energy_above_hull_meV_per_atom": 27, "magnetic_order": "none"}, "notes_on_the_results": {"notes": ["The values leave out spin–orbit coupling, which takes the crystal's gap from 1.82 to 1.59 eV, and can move both band edges."]}, "run_times": {"this_property": ["The learned potential PET-OMat, first guess at the structure, which DFT may not use (6 atoms): 11 s on 4 vCPUs (AMD EPYC).", "The learned potential PET-OMat, screening and relaxations of candidate slabs, 3 runs (at most 128 atoms): from 34 s (1 face) to 2.7 min (14 faces) on 16 vCPUs, summing to 4.0 min.", "r²SCAN+rVV10 relaxation in a fixed cell, 10 runs (cell with vacuum): from 31 s (24 atoms, 8 k-points, 5 steps) to 1.7 min (72 atoms, 4 k-points, 5 steps) on 16 vCPUs, summing to 11 min.", "r²SCAN+rVV10 single point, 13 runs (cell with vacuum): from 19 s (24 atoms, 10 k-points) to 85 s (72 atoms, 6 k-points) on 16 vCPUs (Intel Xeon), summing to 9.9 min.", "r²SCAN+rVV10 single point, 6 runs: from 11 s (6 atoms, 60 k-points) to 45 s (24 atoms, 6 k-points, cell with vacuum) on 4 vCPUs (Intel Xeon), summing to 2.3 min.", "r²SCAN+rVV10 single point with band energies, 5 runs (cell with vacuum): from 63 s (36 atoms, 10 k-points, bands at 18 k-points) to 3.0 min (72 atoms, 6 k-points, bands at 14 k-points) on 16 vCPUs (Intel Xeon), summing to 11 min.", "r²SCAN+rVV10 single point with band energies (6 atoms, 50 k-points, bands at 1 k-point): 7 s on 4 vCPUs (Intel Xeon).", "HSE06 single point with band energies (6 atoms, 50 k-points, bands at 1 k-point): 14 s on 16 vCPUs (Intel Xeon).", "HSE06 single point, 5 runs (cell with vacuum): from 43 s (24 atoms, 6 k-points) to 3.8 min (48 atoms, 4 k-points) on 16 vCPUs (Intel Xeon), summing to 9.3 min.", "Together these used 12 vCPU-hours.", "These runs were for 5 cuts of its faces together."]}}